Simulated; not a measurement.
{"formula": "CuAg14Ge", "space_group": "Amm2", "property": "Bader charges", "method": {"name": "r²SCAN, with Bader's analysis of the density", "program": "our DFT code", "known_error": "In our tests on over 100 crystals, our DFT code's and VASP's mean charges of an element differed by 0.01 e in the median, and by about 0.3 e at most, in perchlorates, where our DFT code's match a calculation with all the electrons."}, "notes": ["A Bader charge is not an oxidation state: in a salt it's usually smaller, and in an alloy it also counts how the atoms share the space.", "Our own script averages the atoms' charges, and gives any maximum of the density on a bond between two like atoms of a non-metal or metalloid to those atoms.", "Electrons between the atoms, as in an electride, count as an atom's unless the density has a maximum there."], "values": {"mean_charges_e": {"Cu": 0.12, "Ag": -0.01, "Ge": -0.01}, "mean_basin_volumes_Å3": {"Cu": 13.8, "Ag": 17.1, "Ge": 17.6}}, "structure": {"cell": {"a": 9.406, "b": 5.771, "c": 9.996}, "sites": [["Cu", "2a", 0, 0, 0], ["Ag", "2b", 0.5, 0, 0.1647], ["Ag", "2b", 0.5, 0, 0.665], ["Ag", "4c", 0.2476, 0, 0.8341], ["Ag", "4c", 0.2514, 0, 0.3323], ["Ag", "4d", 0, 0.2493, 0.2532], ["Ag", "4e", 0.5, 0.2496, 0.9165], ["Ag", "8f", 0.2433, 0.2475, 0.0815], ["Ge", "2a", 0, 0, 0.5008]], "relaxed_in": "r²SCAN", "starting_structure": "a calculated one from the Alexandria database"}, "ground_state": {"method": "r²SCAN", "program": "our DFT code", "energy_above_hull_meV_per_atom": 59, "magnetic_order": "none"}, "run_times": {"this_property": ["Our DFT code, r²SCAN single point with Bader charges (16 atoms, 864 k-points): 2.7 min on 16 vCPUs (Intel Xeon)."]}}